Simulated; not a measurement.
{"formula": "N2S3O2", "space_group": "C2/c", "property": "effective masses", "method": {"name": "r²SCAN+rVV10 without spin–orbit coupling or phonons, as the bare bands' conductivity masses, averaged over each edge's carriers at 300 K", "program": "The DFT code and BoltzTraP2 26.3.1", "known_error": "We have no test on crystals of molecules or on bands as narrow as its electrons', whose masses depend strongly on the functional, and whose real carriers often hop as small polarons."}, "notes": ["A carrier's mass is the harmonic mean over directions.", "The distance to the next band is the least at one k-point, among the states within 0.1 eV of the edge.", "Coordinates of k are in the reciprocal axes of the conventional cell."], "caution": "The crystal's structure or ground state is in some doubt; see the notes after the results.", "structure": {"cell": {"a": 16.301, "b": 4.502, "c": 6.375, "beta": 97.16}, "sites": [["N", "8f", 0.0703, 0.1387, 0.1924], ["S", "4e", 0, 0.3746, 0.25], ["S", "8f", 0.1552, 0.2304, 0.1299], ["O", "8f", 0.1721, 0.4493, 0.6215]], "relaxed_in": "r²SCAN+rVV10", "starting_structure": "a measured one from the Crystallography Open Database"}, "values": {"electron_mass_mₑ": 4.1, "electron_masses_by_direction_mₑ": {"at 4° from c": 2.9, "along b": 4.0, "at 4° from the normal to the bc plane": 7.1}, "electron_density_of_states_mass_mₑ": 6.0, "effective_density_of_conduction_states_at_300_K_per_cm3": 3.7e+20, "conduction_bottom_at": "near k = (0.98, 0.42, 0.01)", "distance_to_the_next_conduction_band_eV": 0.36, "hole_mass_mₑ": 1.7, "hole_masses_by_direction_mₑ": {"at 14° from a": 1.0, "along b": 2.5, "at 14° from the normal to the ab plane": 2.8}, "hole_density_of_states_mass_mₑ": 1.8, "effective_density_of_valence_states_at_300_K_per_cm3": 6.1e+19, "valence_top_at": "zone-boundary point k = (1, 0, 0)", "distance_to_the_next_valence_band_eV": 0.55}, "ground_state": {"method": "r²SCAN+rVV10", "program": "dft", "energy_above_hull_meV_per_atom": 309, "magnetic_order": "none"}, "notes_on_the_results": {"notes": ["The remaining notes are on the crystal's structure and ground state.", "Learned potentials relaxed some other structures of this formula and put them higher, and DFT didn't calculate them, so one may still be lower.", "In our tests on crystals of molecules, so narrow a gap in r²SCAN+rVV10 was typically 25 to 40% narrower than HSE06's, which may itself be too narrow."]}, "run_times": {"this_property": ["r²SCAN+rVV10 single point with band energies, 5 runs (14 atoms, 48 k-points): from 3 s (bands at 69 k-points) to 17 s (bands at 320 k-points) on 16 vCPUs, summing to 41 s.", "r²SCAN+rVV10 single point with band energies (14 atoms, 48 k-points, bands at 1 k-point): 10 s on 4 vCPUs (Intel Xeon).", "BoltzTraP2, band interpolation and Boltzmann transport (14 atoms, 4 bands, 492 irreducible k-points): 7 s on 4 vCPUs (Intel Xeon).", "Together these used 12 vCPU-minutes."]}}